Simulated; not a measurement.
{"material": "amorphous As₂₅Sn₇Se₆₈", "nominal_atomic_percent": {"As": 25.0, "Se": 68.0, "Sn": 7.0}, "how_its_cells_were_made": "A learned potential (a NEP) cooled 6 melts of about 100 atoms (starting temperature 1200 K) at 0.7 K/ps, under 0.3 GPa, and another, PET-MAD, annealed them. VASP, in r²SCAN+rVV10 without spin, then relaxed each glass's atoms and volume at 0 K. The melts were cooled under a load, which was chosen to bring six trial glasses near their measured densities. So fast a quench leaves more disorder than a real glass has, and the composition may really crystallise or unmix.", "cells": 6, "density": {"method": "The volume that VASP's r²SCAN+rVV10 gave after the learned potential's quench.", "known_error": "It was about 4% under the measured density in 32 chalcogenide glasses and films.", "g_per_cm3": 4.51}, "thermal_conductivity": {"method": "Calculated by the harmonic theory of Allen and Feldman, in r²SCAN+rVV10 without spin, by our plane-wave PAW DFT code. That relaxed each cell's atoms again at its volume, to 0.003 eV/Å, and found its force constants by perturbation theory, at 300 eV and Γ. They were interpolated to 4×4×4 wavevectors, with the long-ranged forces of the Born charges. A mode's diffusivity sums its couplings to the others by the heat flux, and we gave that sum's delta function a Gaussian's standard deviation of 0.35 to 0.38 meV, which is four spacings of the lower half of the modes. The modes have Bose–Einstein statistics, and the structure is frozen at every temperature. Anharmonicity, the long free paths of sound waves, any electrons' heat and a film's interfaces are left out.", "known_error": "It usually reads low, and it failed its check on changes. For about 35 chalcogenide glasses and films at room temperature, it gave a median of about 0.75 of the measured value, and 0.6 to 1.15 for eight in ten. Most bulk selenides read about 0.7, as did Ge₂Sb₂Te₅, the best-measured film, while one laboratory's films and two Te-rich glasses mostly read high. It followed the changes among bulk Ge–Ga–Se glasses, but among like tellurides it did worse than assuming none. Other temperatures are unchecked, and many such glasses soften or crystallise below 600 K.", "numerical_tests": "In tests on about ten chalcogenide cells, another k-point moved the value at 300 K by up to 4%, and the recommended 500 eV by about 1% at most. Leaving out the Born charges' forces lowered it by 2 to 6%. VASP's force constants, with our own sum, gave 7% more in one cell. Twice the atoms moved GeSe₂'s by −1 ± 3%.", "cautions": ["Some of these results are doubtful; see the notes after them."], "at_300_k_w_per_m_k": 0.149, "its_standard_error_over_the_cells": 0.003, "by_cell_at_300_k_w_per_m_k": {"1": 0.139, "2": 0.154, "3": 0.153, "4": 0.154, "5": 0.153, "6": 0.139}, "thermal_diffusivity_at_300_k_mm2_per_s": 0.112, "by_temperature_w_per_m_k": {"100 K": 0.134, "150 K": 0.142, "200 K": 0.146, "250 K": 0.148, "300 K": 0.149, "400 K": 0.15, "500 K": 0.15, "600 K": 0.15}, "notes_on_the_results": {"cautions": ["In cells 3 and 4, some interpolated modes away from Γ are imaginary, and are left out."]}}, "minimum_thermal_conductivity": {"method": "Cahill and Pohl's formula, for comparison, with the speeds of sound from Voigt's averages of VASP's r²SCAN+rVV10 elastic constants. For those a learned potential proposed how the ions follow a strain.", "known_error": "It reads high. For about 35 chalcogenides, the value at 300 K was a median 1.3 times the measured one, and 1.1 to 2.1 for eight in ten. Such cells' Young's moduli average about 14% under the measured ones, so the speeds are probably a little low.", "longitudinal_and_transverse_speeds_km_per_s": [2.13, 1.14], "at_300_k_w_per_m_k": 0.25, "at_high_temperature_w_per_m_k": 0.26}, "thermodynamics": {"method": "Our harmonic sums over the same r²SCAN+rVV10 modes of our DFT code, at constant volume.", "known_error": "They weren't checked against measurements. They leave out anharmonicity, expansion, the glass transition and the configurational entropy.", "heat_capacity_j_per_g_k": {"100 K": 0.22, "150 K": 0.259, "200 K": 0.278, "250 K": 0.288, "300 K": 0.294, "400 K": 0.301, "500 K": 0.303, "600 K": 0.305}, "vibrational_entropy_at_300_k_j_per_k_and_mole_of_atoms": 42.8, "zero_point_energy_mev_per_atom": 25.4}, "vibrations": {"method": "Our sums over the same harmonic r²SCAN+rVV10 modes and Allen–Feldman diffusivities of our DFT code, with the cells pooled. A participation ratio is 1 where all atoms share a mode's energy equally.", "known_error": "They weren't checked against measurements. In four cells of various glasses, VASP's wavenumbers agreed within about 5 cm⁻¹ (root mean square). So small a cell describes the lowest band poorly, and overstates a localised mode's participation ratio.", "columns": ["per cent of the modes", "their mean diffusivity in mm²/s", "per cent of the conductivity at 300 K", "their mean participation ratio at Γ", "per cent of the infrared intensity at Γ, by the Born charges of every cell"], "by_wavenumber_per_cm": {"0 to 20": [3.3, 0.425, 13.2, 0.41, 0.2], "20 to 40": [10.0, 0.271, 25.4, 0.49, 1.1], "40 to 60": [11.4, 0.194, 20.6, 0.48, 2.1], "60 to 80": [11.2, 0.141, 14.8, 0.44, 3.1], "80 to 100": [9.7, 0.103, 9.2, 0.39, 3.5], "100 to 120": [7.9, 0.067, 4.9, 0.31, 3.0], "120 to 140": [4.9, 0.035, 1.5, 0.2, 1.9], "140 to 160": [1.9, 0.008, 0.1, 0.08, 1.2], "160 to 180": [1.7, 0.007, 0.1, 0.07, 3.7], "180 to 200": [2.8, 0.014, 0.4, 0.08, 12.7], "200 to 220": [7.2, 0.041, 2.5, 0.19, 31.9], "220 to 240": [9.6, 0.045, 3.6, 0.25, 18.5], "240 to 260": [9.9, 0.03, 2.4, 0.22, 10.8], "260 to 280": [7.4, 0.018, 1.1, 0.15, 5.6], "280 to 300": [0.8, 0.006, 0.0, 0.07, 0.7]}}, "dielectric_response": {"method": "Perturbation theory in r²SCAN+rVV10 by our DFT code, on one shifted k-point, with the ions' part from the harmonic modes at Γ. One soft mode can dominate that part in a cell, so these are medians over every cell.", "known_error": "These weren't checked against measurements, and defect levels in a quenched cell's gap can inflate them. In 99 chalcogenide cells the electronic constant was a median 6% above that of a method in VASP, and the static one 9%. In cells 1 and 6, the program warned that the k-points may be too few for this response.", "electronic_dielectric_constant": 7.99, "static_dielectric_constant": 11.4, "mean_born_charges_e": {"As": 1.72, "Se": -0.94, "Sn": 3.03}}, "run_times": ["r²SCAN+rVV10 relaxation, perturbation theory with a field and Allen–Feldman sums in our DFT code, 6 runs (97 to 103 atoms): 895 to 1,247 s each on 16 vCPUs (AMD EPYC)."]}